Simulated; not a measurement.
{"material": "amorphous Al₅₇Si₂₀B₁₆Sr₇ oxide", "nominal_atomic_percent": {"Al": 22.22, "B": 6.24, "O": 61.01, "Si": 7.8, "Sr": 2.73}, "how_its_cells_were_made": "The learned potential PET-MAD-S 1.6 cooled 6 melts of about 100 atoms (starting temperature 3700 to 4500 K) at 100 to 120 K/ps, with its pressure corrected to DFT's, to 45% of their starting temperature, and then to 300 K in a few ps. VASP, in r²SCAN+rVV10 without spin, then relaxed each glass's atoms and volume at 0 K. Springs kept the hot anions from pairing. So fast a quench leaves more disorder than a real glass has, and the composition may really crystallise or unmix.", "cell": "Number 5 of 6. One cell's values scatter about the glass's.", "atoms_in_the_cell": {"Al": 22, "B": 6, "O": 61, "Si": 8, "Sr": 3}, "structure": {"method": "A learned potential's quench, last relaxed in r²SCAN+rVV10 by our DFT code.", "cubic_cell_side_angstrom": 10.85, "positions_angstrom": {"Al": [[6.64, 1.94, 6.67], [4.39, 1.95, 5.77], [6.08, 7.03, 9.87], [10.08, 6.01, 6.53], [3.17, 2.94, 3.01], [9.3, 3.5, 5.96], [2.18, 5.8, 1.62], [8.47, 6.09, 3.86], [8.28, 8.68, 0.46], [0.52, 4.78, 10.56], [4.88, 1.65, 0.74], [1.53, 10.32, 3.81], [8.71, 1.42, 8.03], [9.99, 7.2, 9.35], [4.53, 8.9, 3.5], [3.51, 9.81, 6.14], [4.7, 5.54, 2.58], [2.27, 6.64, 8.99], [0.46, 9.78, 10.48], [8.32, 5.46, 0.54], [9.72, 9.17, 3.48], [1.49, 2.21, 5.5]], "B": [[9.95, 2.82, 3.89], [0.59, 3.28, 2.16], [10.77, 0.17, 6.33], [10.1, 0.36, 1.66], [7.45, 9.4, 3.35], [4.31, 7.89, 0.97]], "O": [[1.82, 6.01, 10.63], [8.36, 5.42, 2.28], [8.28, 8.93, 2.24], [0.57, 6.58, 5.57], [8.11, 2.89, 7.11], [0.8, 7.75, 8.68], [5.97, 1.76, 5.04], [9.04, 5.18, 5.31], [7.67, 7.08, 10.77], [7.45, 4.16, 10.62], [9.33, 7.04, 7.73], [10.51, 10.67, 2.88], [8.75, 2.64, 4.45], [10.14, 1.18, 6.94], [0.02, 0.29, 0.57], [3.23, 9.65, 4.41], [9.93, 8.56, 10.53], [4.51, 2.13, 2.35], [1.97, 9.19, 0.26], [0.9, 10.33, 8.87], [5.07, 6.3, 6.32], [8.68, 1.46, 9.74], [5.36, 5.48, 9.76], [3.49, 0.63, 6.52], [8.81, 0.81, 1.54], [6.13, 9.53, 3.34], [5.62, 4.89, 4.05], [4.95, 8.87, 6.47], [4.82, 2.98, 10.43], [1.37, 6.69, 2.88], [0.6, 8.86, 4.14], [2.21, 8.99, 6.89], [5.68, 4.7, 1.43], [10.41, 4.35, 7.2], [7.63, 10.06, 10.56], [3.06, 2.58, 4.75], [1.71, 2.77, 7.13], [1.82, 5.31, 7.98], [3.17, 4.66, 2.61], [10.15, 3.02, 2.56], [0.07, 3.08, 4.87], [4.73, 7.14, 3.75], [9.76, 7.32, 3.69], [9.89, 5.72, 10.38], [6.3, 7.65, 8.26], [0.76, 3.47, 9.46], [7.38, 0.48, 7.37], [0.9, 0.48, 5.32], [3.96, 9.02, 1.79], [7.17, 6.96, 4.72], [3.75, 0.4, 0.17], [6.57, 1.38, 0.72], [3.72, 7.35, 8.44], [10.55, 9.68, 6.72], [0.81, 4.4, 1.38], [5.09, 2.54, 7.29], [2.29, 0.01, 2.37], [5.18, 8.12, 0.03], [1.56, 2.49, 2.58], [3.8, 6.69, 1.39], [8.29, 9.65, 4.41]], "Si": [[5.82, 4.27, 10.71], [0.52, 7.21, 4.11], [0.98, 3.96, 7.93], [0.93, 9.17, 7.76], [7.92, 0.75, 0.12], [2.92, 10.19, 1.09], [4.92, 7.52, 7.4], [5.7, 6.3, 4.83]], "Sr": [[6.85, 2.8, 2.94], [7.69, 9.03, 6.74], [3.36, 1.72, 8.76]]}}, "density": {"method": "The volume that VASP's r²SCAN+rVV10 gave after the learned potential's quench.", "known_error": "It was 4% from the measured density (root mean square) in 45 oxide glasses and dense films.", "g_per_cm3": 2.76}, "thermal_conductivity": {"method": "Calculated by the harmonic theory of Allen and Feldman, in r²SCAN+rVV10 without spin, by our plane-wave PAW DFT code. That relaxed the cell's atoms again at its volume, to 0.003 eV/Å, and found its force constants by perturbation theory, at 500 eV and Γ. They were interpolated to 4×4×4 wavevectors, with the long-ranged forces of the Born charges. A mode's diffusivity sums its couplings to the others by the heat flux, and we gave that sum's delta function a Gaussian's standard deviation of 1.5 meV, which is four spacings of the lower half of the modes. The modes have Bose–Einstein statistics, and the structure is frozen at every temperature. Anharmonicity, the long free paths of sound waves, any electrons' heat and a film's interfaces are left out.", "known_error": "It usually reads low, and it failed its check on films. For about 55 bulk oxide glasses at room temperature, it gave a median 0.8 of the measured value, and 0.65 to 1.1 for eight in ten. About a quarter of those were measured as diffusivities, which we multiplied by our own heat capacities. For 19 oxide and nitride films the median was 0.8 too, but that range was 0.5 to 1.6, and it predicted the changes between one laboratory's films no better than assuming none. In–Zn and In–Ga–Zn oxides read 0.45 to 0.75, and no oxide of Hf or Zr could be checked. Other temperatures are nearly unchecked, and the cold values can be much lower still, as Si₃N₄'s was at 100 K.", "at_300_k_w_per_m_k": 0.906, "along_x_y_and_z_at_300_k_w_per_m_k": [0.968, 0.751, 1.0], "by_temperature_w_per_m_k": {"100 K": 0.427, "150 K": 0.609, "200 K": 0.74, "250 K": 0.836, "300 K": 0.906, "400 K": 1.0, "500 K": 1.05, "600 K": 1.09}}, "dielectric_response": {"method": "Perturbation theory in r²SCAN+rVV10 by our DFT code, on a shifted 2×2×2 mesh, with the ions' part from the harmonic modes at Γ. One soft mode can dominate that part in a cell.", "known_error": "These weren't themselves checked against measurements. In 356 oxide cells both constants were a median 2% above those of a method in VASP, whose static constant erred by about 25% against measured oxides. That one was 1.6 to 1.8 times too high for five of nine films with much La or Zr, and only 0.4 to 0.6 of the four highest measured constants, those of Nb₂O₅, SrTa₂O₆, LaLuO₃ and a bismuth borate.", "electronic_dielectric_constant": 2.49, "static_dielectric_constant": 6.16, "mean_born_charges_e": {"Al": 2.66, "B": 2.09, "O": -1.68, "Si": 3.04, "Sr": 2.45}}, "run_times": ["r²SCAN+rVV10 relaxation, perturbation theory with a field and Allen–Feldman sums in our DFT code (100 atoms): 383 s on 16 vCPUs (AMD EPYC)."]}